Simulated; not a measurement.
{"formula": "MgZn7O8", "space_group": "Cm", "property": "point defect", "of": {"defect": "interstitial Zn"}, "method": {"name": "r²SCAN supercell at one k-point, searched from several starting structures in PBEsol, relaxed in VASP, given its energies by single points in our DFT code, corrected for its size, and set against HSE06's band edges", "program": "VASP 6.6.1 for the supercells' structures, with our DFT code for their energies, our DFT code for the band edges and the permittivity, and pydefect 0.10.1 for the correction", "known_error": "This sort of defect wasn't checked systematically, but donors' levels deeper than 0.1 eV were 0.4 eV from measured ones on average, and anion vacancies' 0.6 eV; formation energies were 0.5 eV off for Schottky and Frenkel pairs, nearly all in halides, and a like calculation of neutral oxygen vacancies was 0.8 eV off. All those tests but the oxygen vacancies' had VASP's energies for the supercells, and not our DFT code's. The cells weren't relaxed again in our DFT code, which would usually change the energies only slightly."}, "notes": ["Charges from +2 to 0 were calculated, in a supercell of 64 atoms whose images lie 10.0 Å apart. There, at one mean-value k-point, away from Γ, VASP relaxed five defect structures with PBEsol, and then, with r²SCAN, the best at each charge that the defect held. A relaxation stops, often at its first step in the second functional, once it is predicted to gain under 4 meV more in the first or 8 meV in the second, and that gain is counted. One that runs out of steps may have up to 50 meV left. The size correction (after Kumagai and Oba) uses a static permittivity of 8.2 to 9.1 by axis.", "Only its likeliest places were calculated, so a lower one may have been missed. Only the nearest neighbours are listed, so longer bonds may be left out. HSE06 often makes so wide a gap too narrow, by a few tenths of an eV or, in the widest, by over 2 eV, so levels may lie further from one edge or both than is given, and one just inside the true gap may be missed. The edges' error also passes into the formation energies of charged states, and of those with a shallow or localised carrier.", "The remaining notes are on the crystal's structure and ground state.", "The gap of an oxide of Zn, Cd, In or tetravalent Sn in r²SCAN is often half the real one."], "caution": "Some of these results are doubtful; see the notes after them.", "values": {"host_band_gap_eV": 2.82, "stable_charges": [2, 1, 0], "further_charges_may_be_stable": true, "transition_levels": [{"charges": "+2/+1", "above_valence_band_eV": 2.64, "below_conduction_band_eV": 0.18, "kind": "shallow donor"}, {"charges": "+1/0", "above_valence_band_eV": 2.77, "below_conduction_band_eV": 0.04, "kind": "shallow donor"}], "formation_energy_with_fermi_level_at_valence_band_top_eV": {"+2": -1.89, "+1": 0.75, "0": 3.52}, "formation_energy_with_fermi_level_in_mid_gap_eV": 0.93, "growth_for_these_energies": {"favours_the_defect": "most", "chemical_potentials_from_elements_at_0_K_eV": {"Zn": 0.0}, "in_equilibrium_with": ["the phases into which the crystal would decompose, in its place", "elemental Zn"]}, "opposite_growth": {"chemical_potentials_from_elements_at_0_K_eV": {"Zn": -2.17}, "in_equilibrium_with": ["the phases into which the crystal would decompose, in its place", "O₂ gas at 1000 K and 1 bar", "solid MgO from the Materials Project"], "adds_to_formation_energy_eV": 2.17}}, "structure": {"cell": {"a": 10.398, "b": 6.478, "c": 7.649, "beta": 132.82}, "sites": [["Mg", "2a", 0, 0, 0], ["Zn", "2a", 0.0854, 0, 0.6678], ["Zn", "2a", 0.5023, 0, 0.0019], ["Zn", "2a", 0.5832, 0, 0.6656], ["Zn", "4b", 0.2499, 0.2514, 0.4994], ["Zn", "4b", 0.3349, 0.2482, 0.167], ["O", "2a", 0.1894, 0, 0.9999], ["O", "2a", 0.2754, 0, 0.6672], ["O", "2a", 0.6926, 0, 0.0006], ["O", "2a", 0.775, 0, 0.6682], ["O", "4b", 0.0245, 0.2493, 0.166], ["O", "4b", 0.441, 0.2505, 0.5001]], "relaxed_in": "r²SCAN", "starting_structure": "an ordered model of a disordered alloy, made by putting other elements into a structure from the Materials Project or the Crystallography Open Database and relaxing it with the learned potential PET-OMat"}, "ground_state": {"method": "r²SCAN", "program": "our DFT code", "energy_above_hull_meV_per_atom": 12, "magnetic_order": "none"}, "notes_on_the_results": {"notes": ["Aligned by the mean electrostatic potential, HSE06's valence-band top lies 0.92 eV below r²SCAN's, and its conduction-band bottom 0.36 eV above r²SCAN's, whose gap is 1.54 eV with the supercell's settings. Unless it is said below, a deep level stays put while those edges move, so its depth changes by that edge's shift.", "The formation energies and levels are from single points in our DFT code with r²SCAN, at the same k-point, on the structures that VASP relaxed: the perfect cell's and the defect's at a charge of +2. The elements' energies are our DFT code's too, as the chemical potentials are. The structures, the spins, the orbitals that decide which states count and the band masses are VASP's. So are r²SCAN's own gap and band edges above.", "The level (+2/+1) is shallow: no deeper state of its electron was found by a search that began in PBEsol, and a hydrogen-like model with a calculated band mass of 0.23 free-electron masses binds it by roughly 0.18 eV. The level (+1/0) is shallow: no deeper state of its electron was found by a search that began in PBEsol, and a hydrogen-like model with a calculated band mass of 0.23 free-electron masses binds it by roughly 0.044 eV.", "At a charge of +2, it has 6 O at 2.02 to 2.36 Å and 2 Zn at 2.40 Å.", "These energies put the crystal 12 meV per atom above its competing phases of other formulas, which is within the functional's error, so it is taken as level with them, which narrows the chemical potentials' range or fixes them.", "No run was made at a negative charge, since the search stops where PBEsol shows no level of the defect's own for more electrons, so such a state isn't ruled out.", "O₂ is taken as no richer than at 1000 K and 1 bar, and all else is at 0 K. With the Fermi level less than 0.94 eV above the valence-band top its energy is below zero, so it would form until it had pushed the Fermi level back."]}, "run_times": {"this_property": ["Our DFT code, r²SCAN single point, 3 runs: from 9 s (16 atoms, 45 k-points) to 18 s (64 atoms, 1 k-point) on 4 vCPUs, summing to 42 s.", "Our DFT code, HSE06 single point (16 atoms, 45 k-points): 49 s on 16 vCPUs (Intel Xeon 6975P-C).", "Our DFT code, r²SCAN single point with band energies (16 atoms, 100 k-points, bands at 4 k-points): 26 s on 4 vCPUs (Intel Xeon 6975P-C).", "Our DFT code, r²SCAN DFPT Γ-point phonons, permittivity and Born charges with their ground state (16 atoms, 96 k-points, 336-point k-mesh for the density and further k-points of its own for the field's response): 19 min on 4 vCPUs (Intel Xeon Platinum 8488C).", "pydefect, finite-size charge corrections, 4 runs: 2 to 3 s each on 4 vCPUs (AMD EPYC), summing to 10 s.", "Its runs, timed or not, include those on the perfect crystal, and any on an element, but not those behind its hull of competing phases."]}}